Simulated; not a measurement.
{"formula": "LaAu3Zn2", "space_group": "Cmcm", "property": "optical response and colour of a metal", "method": {"name": "r²SCAN", "program": "dft", "known_error": "In our tests on 21 metals, its reflectance near 633 nm missed the measured one by 4 percentage points in the median, but by 19 to 28 in copper, TiN and AuAl₂, and in an earlier test by 38 in VN."}, "notes": ["The spectrum is that of independent particles, without local fields or spin–orbit coupling. The free electrons' damping isn't calculated, but taken as 0.1 eV. The transitions between bands are smeared by 0.1 eV, and their lifetimes, which would smooth peaks and dips, are left out.", "A reflectance is a flat surface's at normal incidence, and the colour is that of its mirror reflection in daylight. They and ε are means over polarisations. The film is free-standing and has that mean ε, and the sunlight is AM1.5G. The sphere is far smaller than the wavelength, and a value for a range is a mean over photon energy.", "r²SCAN puts the filled d bands of Au too high, so any transitions from them begin too low, in a true metal by some tenths of an eV. r²SCAN misplaces the f levels of La, so the transitions from or to them are unreliable.", "The lowest plasmon is taken as the first energy at which ε₁ rises through zero with an ε₂ under 2, or under 5 if that zero is sharp. The strongest peak of energy loss can lie far higher. Over 8 eV ε₁ often grazes zero, so the plasmon can be many eV wide, and another zero could have counted. Its energy hasn't been tested against measurement."], "values": {"unscreened_plasma_energy_of_free_electrons_eV": 3.76, "least_unscreened_plasma_energy_over_polarisations_eV": 3.46, "polarisation_of_plasmon_and_onset": "along b", "lowest_plasmon_eV": 9.9, "interband_onset_eV": null, "reflectance_percent": {"450 nm": 52, "550 nm": 58, "633 nm": 59, "650 nm": 59}, "permittivity_at_633_nm": {"ε1": -5.9, "ε2": 18}, "interband_ε2": {"0.5 eV": 93, "0.75 eV": 70, "1 eV": 41, "1.25 eV": 32, "1.5 eV": 20, "2 eV": 17, "3 eV": 9.6, "5 eV": 6.5}, "plasmonic_quality_−ε1/ε2_at_633_nm": 0.34, "colour_CIELAB": {"L*": 81, "a*": -1, "b*": 5, "C*": 6}, "sunlight_absorbed_by_an_opaque_piece_percent": 36, "daylight_through_a_10_nm_film_percent": 28, "width_of_hyperbolic_range_eV": 0.0, "absorption_of_a_small_sphere_in_water_um2_per_um3": {"400 to 700 nm": 21, "700 to 1350 nm": 5.0}, "mean_interband_ε2_from_800_to_2500_nm": 48}, "structure": {"cell": {"a": 10.279, "b": 8.799, "c": 5.369}, "sites": [["La", "4c", 0, 0.1923, 0.25], ["Au", "4c", 0, 0.5529, 0.25], ["Au", "8g", 0.1769, 0.786, 0.25], ["Zn", "8e", 0.2803, 0, 0]], "relaxed_in": "r²SCAN", "starting_structure": "a calculated one from the Alexandria database"}, "ground_state": {"method": "r²SCAN", "program": "dft", "energy_above_hull_meV_per_atom": 33, "magnetic_order": "none"}, "notes_on_the_results": {"notes": ["The free electrons' plasma energy is 3.76 eV (3.5 along a, 4.0 along b and 3.8 along c). The plasmon is given for light polarised along b, where the crystal conducts best. That polarisation's ε₁ first rises through zero at 8.43 eV, but with an ε₂ of 2.1 that is too damped to count as a plasmon. With such a loss a zero counts only if its width is under a fifth of its energy, and this one's width is 3.01 eV. The lowest zero that is sharp, or has little loss, is the plasmon at 9.90 eV.", "For light polarised along b, the ε₂ of the transitions between bands is already over 1 at 0.3 eV, the lowest energy that is looked at, so no onset is given. A clear window, in which it stays under 1 just above the plasmon, is looked for only where the plasmon lies under 5 eV.", "At 633 nm, depending on the polarisation, it reflects 60% along a, 61% along b and 58% along c, a contrast of 3 points.", "The absorption of a small sphere of it in water has no strong, clear peak between 0.5 and 5 eV, but rises to 82 μm² per μm³ by 5 eV. The sphere's plasmon needs ε₁ near −3.5 and a small ε₂.", "From 0.44 eV to 0.65 eV, ε₁ is negative for one polarisation and positive for another. But to count as hyperbolic it has to be larger in size than ε₂ in both, and no such range is 0.05 eV wide. Within that stretch it comes nearest at 0.53 eV, where ε is 6.5 + 90i along a, −57 + 121i along b and −38 + 89i along c."]}, "run_times": {"this_property": ["r²SCAN single point with independent-particle optics (12 atoms, 250 k-points, 187 bands, k·p interpolation between the k-points): 3.0 min on 4 vCPUs (AMD EPYC)."]}}